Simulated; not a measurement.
{"formula": "BaScF5", "space_group": "C2/c", "property": "dielectric response", "method": {"name": "r²SCAN perturbation theory, at 0 K", "program": "dft"}, "notes": ["The indices and the reflectance, at normal incidence, hold well below the gap and above the vibrations, and the polarisability is by Clausius and Mossotti's relation. A single permittivity is a mean over directions, and the single index and the reflectance follow from the mean electronic permittivity. The principal indices are listed lowest first, and the birefringence is their spread.", "Tensors have x along a and y in the plane of a and b, and a Born tensor is that of the atom at its site's listed position, with a row for each direction of the field. An element's sites are numbered in the structure's order.", "The listed frequencies are harmonic, at Γ and transverse, with each degenerate set given once, and a negative one is imaginary. Stability away from Γ wasn't calculated.", "The remaining notes are on the crystal's structure and ground state.", "The gap of a halide in r²SCAN is typically 25 to 35% too narrow, by our tests."], "structure": {"cell": {"a": 4.478, "b": 15.321, "c": 5.557, "beta": 91.59}, "sites": [["Ba", "4e", 0, 0.1666, 0.25], ["Sc", "4e", 0, 0.4272, 0.25], ["F", "4e", 0, 0.8793, 0.25], ["F", "8f", 0.0099, 0.3236, 0.0133], ["F", "8f", 0.2283, 0.4751, 0.5822]], "relaxed_in": "r²SCAN", "starting_structure": "a guess, made by putting other elements into another crystal's structure, and relaxing or resizing it with learned potentials"}, "values": {"static_permittivity": null, "electronic_permittivity": 2.59, "ionic_permittivity": null, "refractive_index": 1.61, "principal_refractive_indices": [1.598, 1.614, 1.617], "birefringence": 0.019, "reflectance_below_the_gap": 0.055, "electronic_polarisability_Å3_per_formula_unit": 7.88, "static_permittivity_tensor": null, "electronic_permittivity_tensor": [[2.55, 0, 0.01], [0, 2.62, 0], [0.01, 0, 2.6]], "born_charges_e": [{"site": "Ba", "mean": 2.74, "tensor": [[2.73, 0, 0.09], [0, 2.76, 0], [0.06, 0, 2.73]]}, {"site": "Sc", "mean": 3.65, "tensor": [[3.39, 0, -0.09], [0, 3.77, 0], [-0.04, 0, 3.79]]}, {"site": "F1", "mean": -1.28, "tensor": [[-1.73, 0, 0.03], [0, -0.87, 0], [0.03, 0, -1.24]]}, {"site": "F2", "mean": -1.32, "tensor": [[-1.2, 0.01, 0.04], [0.02, -1.45, -0.22], [0.02, -0.23, -1.3]]}, {"site": "F3", "mean": -1.23, "tensor": [[-0.99, 0.32, -0.06], [0.32, -1.37, -0.29], [-0.05, -0.36, -1.34]]}], "infrared_active_frequencies_cm-1": [-107, 89, 136, 145, 179, 210, 232, 241, 244, 259, 283, 306, 311, 328, 341, 399, 419, 502], "permittivity_that_each_adds": null, "other_optical_frequencies_cm-1": [-134, 83, 103, 103, 161, 167, 168, 192, 223, 242, 254, 256, 268, 319, 323, 348, 354, 395, 473, 482, 491], "highest_polar_longitudinal_frequency_cm-1": 591}, "ground_state": {"method": "r²SCAN", "program": "dft", "energy_above_hull_meV_per_atom": 32, "magnetic_order": "none"}, "notes_on_the_results": {"notes": ["The static permittivity is too unsure to count as a result. A vibration at Γ is imaginary, at 134i cm⁻¹, so in r²SCAN the crystal would distort, unless zero-point motion or heat holds it. The ions' response holds only at a minimum. Moving the atoms along the vibration at 134i cm⁻¹ would lower the space group to P-1. From the electrons and the real vibrations alone, the static permittivity would be 9.31 along b, and from 8.77 to 12.6 in the plane of a and c, with a mean of 10.2. That leaves out a polar vibration that came out imaginary or at zero, so a real crystal's value may be far higher for a field along that vibration's dipole.", "The lowest optical vibration's kinetic energy is 61% F and 37% Sc, and the highest one's 83% F and 17% Sc.", "By site, the lowest vibration's kinetic energy is 46% F1 and 37% Sc.", "The structure's symmetry forbids piezoelectricity."], "on_the_method": {"known_error": "In our tests against measurements, in r²SCAN, electronic permittivities under 5, in transition metals' compounds, were typically 10% off (4 crystals)."}}, "run_times": {"this_property": ["r²SCAN DFPT Γ-point phonons, permittivity and Born charges with their ground state (14 atoms, 48 k-points, further k-points of its own for the field's response): 26 s on 16 vCPUs (AMD EPYC)."]}}